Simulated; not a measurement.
{"formula": "BaEuAg2Te2F2", "space_group": "P4mm", "property": "band gap", "method": {"name": "HSE06, without phonons or spin–orbit coupling", "program": "our DFT code", "known_error": "In our tests on three rock-salt chalcogenides of divalent europium, HSE06's gap was 1 to 1.5 eV narrower than the measured one, and we have no test on its other compounds."}, "notes": ["With divalent europium this gap depends on the code: VASP's is usually about 0.3 eV narrower than our DFT code's.", "Spin–orbit coupling, which is left out, may narrow this gap.", "In our tests on 257 tellurides, it took 0.2 eV off the gap in the median, and up to 0.6.", "HSE06 with spin–orbit coupling isn't set up here for magnets.", "The remaining notes are on the crystal's structure and ground state.", "r²SCAN can make the volume of a compound of divalent Eu 5% too small.", "r²SCAN puts europium's filled 4f states too high, so the real gap may be much wider than r²SCAN's.", "The ground state's two gaps alone don't show whether spin–orbit coupling has inverted the bands.", "r²SCAN can choose the wrong magnetic order, or give one to a crystal that really has none."], "caution": "The crystal's structure or ground state is in some doubt; see the notes after the results.", "structure": {"cell": {"a": 4.415, "c": 9.727}, "sites": [["Ag", "2c", 0.5, 0, 0], ["Ba", "1a", 0, 0, 0.3666], ["Eu", "1b", 0.5, 0.5, 0.6508], ["Te", "1a", 0, 0, 0.8079], ["Te", "1b", 0.5, 0.5, 0.1936], ["F", "2c", 0.5, 0, 0.5195]], "relaxed_in": "r²SCAN", "starting_structure": "a calculated one from the Open Quantum Materials Database"}, "values": {"band_gap_eV": 2.14, "gap_type": "direct", "valence_top_at": "Γ", "conduction_bottom_at": "Γ", "least_direct_gap_eV": 2.14, "band_gap_with_spin_orbit_eV": null}, "ground_state": {"method": "r²SCAN", "program": "our DFT code", "energy_above_hull_meV_per_atom": 19, "band_gap_eV": 0.53, "band_gap_with_spin_orbit_eV": 0.25, "magnetic_order": "ferromagnetic", "kind_of_order_is_decided_in_this_method": false}, "notes_on_the_results": {"notes": ["Both edges belong to the majority spin.", "The valence bands are as high at Z, to within 0.01 eV.", "The remaining notes are on the crystal's structure and ground state.", "Going by its formulas, the lowest mixture of competing phases holds more trivalent Eu than the crystal does. r²SCAN binds that ion too weakly, and so puts the crystal too low against that mixture.", "The magnetic order is undecided, since the lowest states are too close to rank with confidence.", "The gap depends on the order: in r²SCAN and on the same k-points, another state, with opposed spins and no net moment, has a gap that is 0.11 eV wider."]}, "run_times": {"this_property": ["Our DFT code, HSE06 single point with band energies (8 atoms, 75 k-points, bands at 5 k-points, spin-polarised): 43 s on 16 vCPUs (Intel Xeon)."]}}